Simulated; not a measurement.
{"formula": "Cs3Ba2UTe6", "space_group": "C2/m", "property": "orbital make-up of the electronic states", "method": {"name": "r²SCAN+rVV10, with Löwdin's projections of the states", "program": "our DFT code", "known_error": "In our tests on 61 crystals, our DFT code and VASP agreed within 0.05 eV on a centre and 1 point on a share nine times in ten, but another choice of orbitals often changes a share by 10 to 60% of itself, and typically moves a centre by 0.1 eV, or by 0.3 for an early metal's d and 0.7 for a metal's p."}, "notes": ["Our DFT code projects the states on free atoms' orbitals, made orthogonal by Löwdin's method, and our own script averages over energy, so counts and shares are approximate.", "A shell's centre is the mean energy of the middle 80% of its filled states, over all its element's atoms, and its marks are the means around their 10% and 90% points. Its count includes its share of the bonds, so a formally empty shell has one too.", "Energies are from the valence-band top, and states are counted down to −12 eV, or −17 for Cs 5p, Ba 5p, U 6d, Te 5s and Te 5p. A shell may have gaps between its marks, so its centre is a mean and needn't be a level. Weight in a distant band can pull a mark far out, and the centre too.", "In reality the 5f states of U are much changed by spin–orbit coupling and by correlation, which are left out, so their figures are only a rough guide.", "The shares of the highest filled and the lowest empty state are means over any states that are degenerate with them. Those within 0.3 eV can differ, since a flatter band nearby can outweigh that state.", "The rest of the states lies in shells that aren't named, such as most elements' outer s, or in no orbital, as between the atoms. Most metals' empty p shells aren't projected on, so their neighbours' counts and shares take in part of that weight.", "The empty d shell of Ba is projected on for the shares, and not for the counts.", "The empty d shell of Cs isn't projected on, so the other atoms' shares take in part of that weight.", "The d shells of Ba and U are wide enough to take in part of the neighbours' states, so their weight in the filled states can be too high.", "These states are calculated without spin–orbit coupling, which would split Ba 5p, Cs 5p and Te 5p.", "The remaining notes are on the crystal's structure and ground state.", "A partly filled 5f shell has several states in r²SCAN, and a calculation can end in one that is up to 0.1 eV per atom above the lowest, with another gap and another ranking of the magnetic orders.", "The ground state's moments on uranium are the spins alone, without the orbital moments that spin–orbit coupling brings. The real moments on uranium, and their order, may be quite different, or they may vanish.", "With moments on an open 5f shell, the gap in r²SCAN+rVV10 was typically one to two thirds of HSE06's in our tests, both without spin–orbit coupling, which may narrow them.", "r²SCAN+rVV10 can choose the wrong magnetic order, or give one to a crystal that really has none."], "structure": {"cell": {"a": 8.462, "b": 14.577, "c": 9.179, "beta": 107.77}, "sites": [["Cs", "2a", 0, 0, 0], ["Cs", "4g", 0, 0.3212, 0], ["Ba", "4h", 0, 0.165, 0.5], ["U", "2d", 0, 0.5, 0.5], ["Te", "4i", 0.278, 0, 0.7046], ["Te", "8j", 0.2126, 0.353, 0.6986]], "relaxed_in": "r²SCAN+rVV10", "starting_structure": "a calculated one from the Alexandria database"}, "values": {"filled_shells": {"Cs 5p": {"electrons_per_atom": 6.0, "centre_eV": -8.23, "lower_mark_eV": -8.6, "upper_mark_eV": -8.1}, "Ba 5p": {"electrons_per_atom": 6.0, "centre_eV": -12.53, "lower_mark_eV": -12.6, "upper_mark_eV": -12.0}, "U 6d": {"electrons_per_atom": 2.6, "centre_eV": null, "lower_mark_eV": null, "upper_mark_eV": -1.3}, "U 5f": {"electrons_per_atom": 2.9, "centre_eV": -0.5, "lower_mark_eV": -0.9, "upper_mark_eV": -0.3}, "Te 5s": {"electrons_per_atom": 1.8, "centre_eV": -9.54, "lower_mark_eV": -10.0, "upper_mark_eV": -8.7}, "Te 5p": {"electrons_per_atom": 4.9, "centre_eV": -1.01, "lower_mark_eV": -1.9, "upper_mark_eV": -0.3}}, "shares_within_0.3_eV_of_the_valence_band_top_percent": {"Te 5p": 86, "U 5f": 6, "Ba 5d": 4, "the rest": 4}, "shares_within_0.3_eV_of_the_conduction_band_bottom_percent": {"U 5f": 61, "Te 5p": 30, "Ba 5d": 3, "Te 5s": 1, "the rest": 4}, "shares_of_the_highest_filled_state_percent": {"Te 5p": 95, "Ba 5d": 1, "the rest": 4}, "shares_of_the_lowest_empty_state_percent": {"U 5f": 69, "Te 5p": 20, "Ba 5d": 5, "Te 5s": 2, "the rest": 5}}, "ground_state": {"method": "r²SCAN+rVV10", "program": "our DFT code", "energy_above_hull_meV_per_atom": 11, "magnetic_order": "antiferromagnetic"}, "notes_on_the_results": {"notes": ["Part of U 6d lies far down, among the s bands, which pull its lower mark down to −9.6 eV, and can pull its centre too, which comes out at −2.53 eV, so neither is given as a value.", "The highest energy at which Cs 5p holds most of the states is −7.85 eV, and the next band begins 5.45 eV above that. The highest energy at which Ba 5p holds most of the states is −12.40 eV, and the next band begins 2.20 eV above that."]}, "run_times": {"this_property": ["Our DFT code, r²SCAN+rVV10 single point with density of states, 2 runs (24 atoms, 48 k-points, 196-point k-mesh for the density of states, spin-polarised): 7.9 to 8.4 min each on 16 vCPUs (Intel Xeon).", "Of these, the runs added for the analysis of the shells (methods run: r²SCAN+rVV10) used 2.1 vCPU-hours.", "Of these, the runs added for the analysis of the band edges (methods run: r²SCAN+rVV10) used 2.2 vCPU-hours.", "A calculation may also rest on runs that weren't added for it."]}}